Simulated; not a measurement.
{"formula": "Mg7Zn2Ga2", "space_group": "C2/m", "property": "plasma frequency and Fermi velocity", "method": {"name": "r²SCAN", "program": "The DFT code and BoltzTraP2 26.3.1", "known_error": "In our tests on 28 metals, its plasma frequencies missed the measured ones by 13% in the median and were mostly too high, most of all in the magnets Fe and FeSn, at 1.7 and 2.6 times the measured."}, "notes": ["BoltzTraP2 interpolated the bands from 6354 irreducible k-points. The sums over the Fermi surface are at 300 K, without spin–orbit coupling. The plasma frequency is Drude's, unscreened. All electrons are taken to have one mean free path λ, which isn't calculated. Correlations that make electrons heavier are left out."], "structure": {"cell": {"a": 7.181, "b": 8.421, "c": 7.547, "beta": 109.81}, "sites": [["Mg", "2a", 0, 0, 0], ["Mg", "4i", 0.1684, 0, 0.4337], ["Mg", "8j", 0.208, 0.3131, 0.1752], ["Zn", "4i", 0.3977, 0, 0.2027], ["Ga", "4h", 0, 0.2947, 0.5]], "relaxed_in": "r²SCAN", "starting_structure": "a calculated one from the Alexandria database"}, "values": {"plasma_frequency_eV": 5.84, "rms_fermi_velocity_1e5_m_per_s": 8.63, "resistivity_times_mean_free_path_1e-16_ohm_m2": 13.4, "lowest_plasma_frequency_eV": 5.34, "highest_plasma_frequency_eV": 6.31, "resistivity_times_mean_free_path_along_best_axis_1e-16_ohm_m2": 11.7, "resistivity_times_mean_free_path_along_worst_axis_1e-16_ohm_m2": 15.8}, "ground_state": {"method": "r²SCAN", "program": "dft", "energy_above_hull_meV_per_atom": 67, "magnetic_order": "none"}, "notes_on_the_results": {"notes": ["The plasma frequency is 6.31 eV at 5° from the normal to the ab plane, 5.82 along b and 5.34 at 5° from a, with a root mean square of 5.84. On their own k-mesh, these sums have 0.34 states per eV and atom at the Fermi level.", "The resistivity times λ is 11.7 × 10⁻¹⁶ Ω m² at 2° from the normal to the ab plane, 13.4 along b and 15.8 at 2° from a, with a harmonic mean of 13.4."]}, "run_times": {"this_property": ["r²SCAN single point with band energies, 11 runs (11 atoms, 245 k-points): from 6 s (bands at 107 k-points) to 49 s (bands at 2,118 k-points) on 16 vCPUs, summing to 4.0 min.", "BoltzTraP2, band interpolation and Boltzmann transport, 4 runs (11 atoms, 6 bands): from 8 s (107 irreducible k-points) to 35 s (2,186 irreducible k-points) on 4 vCPUs (AMD EPYC), summing to 68 s.", "BoltzTraP2, band interpolation and Boltzmann transport (11 atoms, 6 bands, 6,354 irreducible k-points): 1.7 min on 32 vCPUs (Intel Xeon).", "Together these used 2.0 vCPU-hours."]}}